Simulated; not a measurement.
{"formula": "Ni7Pt3", "space_group": "C2/m", "property": "relaxed structure and formation energy", "method": {"name": "r²SCAN", "program": "dft", "known_error": "On magnetic metals in our tests, it missed measured formation enthalpies by 0.08 eV per atom and volumes by 2% on average. Its competing phases and elements may have used one too. Put on one zero, their energies agreed within 0.13 meV per atom in nine of ten, but about one magnetic run in fifty ended in another state."}, "notes": ["A learned potential took the relaxation's first steps, and DFT finished it. No distortion of lower symmetry was looked for, except any that an order of spins or orbitals brings, so the crystal may be unstable against one.", "The values with spin–orbit coupling rest on a further run, with no atom moved and the spins started along c. All the others leave it out.", "The hull is built from a list of measured and predicted phases of these elements, in the same method. Most of those were relaxed by a learned potential and then loosely by DFT, which in a few left the potential's cell as it was.", "In our tests the cohesive energies of 22 transition metals missed by 0.4 eV per atom on average, and a compound carries its elements' errors in proportion.", "The states at the Fermi level are averaged over about 0.1 eV.", "A label such as Ni1 counts that element's sites, in the structure's order.", "The formation energy is relative to ferromagnetic fcc Ni and fcc Pt.", "Our list of phases has no other structure of this formula, so none was compared.", "r²SCAN can give a metal moments that are too large, or that the real one lacks, and can choose the wrong order."], "structure": {"cell": {"a": 13.182, "b": 3.666, "c": 5.146, "beta": 102.18}, "sites": [["Ni", "2a", 0, 0, 0], ["Ni", "4i", 0.1991, 0, 0.5997], ["Ni", "4i", 0.4003, 0, 0.6956], ["Ni", "4i", 0.4024, 0, 0.1966], ["Pt", "2c", 0, 0, 0.5], ["Pt", "4i", 0.1963, 0, 0.1089]], "relaxed_in": "r²SCAN", "before_relaxation": {"source": "a calculated one from the Alexandria database", "space_group": "C2/m", "cell": {"a": 13.279, "b": 3.683, "c": 5.215, "beta": 101.74}, "sites": [["Ni", "2a", 0, 0, 0], ["Ni", "4i", 0.1994, 0, 0.5994], ["Ni", "4i", 0.4007, 0, 0.6963], ["Ni", "4i", 0.4021, 0, 0.1975], ["Pt", "2c", 0, 0, 0.5], ["Pt", "4i", 0.1965, 0, 0.1083]]}}, "values": {"formation_energy_eV_per_atom": -0.093, "energy_above_hull_meV_per_atom": 5, "cohesive_energy_eV_per_atom": 5.05, "band_gap_eV": 0.0, "states_at_fermi_level_per_eV_per_atom": 1.12, "unenhanced_sommerfeld_coefficient_mJ_per_K2_per_mol_of_atoms": 2.65, "density_g_per_cm3": 13.61, "volume_Å3_per_atom": 12.15, "magnetic_order": "ferromagnetic", "kind_of_order_is_decided_in_this_method": true, "net_moment_μB_per_formula_unit": 6.91, "formation_energy_with_spin_orbit_eV_per_atom": -0.09, "band_gap_with_spin_orbit_eV": 0.0, "states_at_fermi_level_with_spin_orbit_per_eV_per_atom": 1.15, "dimensions_of_bonding": 3, "is_polar": false, "nearest_neighbours_Å": {"Ni–Pt": 2.52, "Ni–Ni": 2.54}, "neighbours": {"Ni1": "4 Pt (2 at 2.53 and 2 at 2.57 Å) and 8 Ni (4 at 2.57 and 4 at 2.58 Å) [cuboctahedron]", "Ni2": "5 Pt at 2.52 to 2.63 Å and 7 Ni at 2.56 to 2.62 Å [cuboctahedron]", "Ni3": "8 Ni at 2.54 to 2.59 Å and 4 Pt (2 at 2.56 and 2 at 2.58 Å) [cuboctahedron]", "Ni4": "7 Ni (1 at 2.54, 4 at 2.57 and 2 at 2.62 Å) and 5 Pt (2 at 2.57, 2 at 2.58 and 1 at 2.66 Å) [cuboctahedron]", "Pt1": "12 Ni (8 at 2.57 and 4 at 2.58 Å) [cuboctahedron]", "Pt2": "10 Ni at 2.52 to 2.66 Å and 2 Pt at 2.70 Å [cuboctahedron]"}, "lowest_mixture_of_other_formulas": [{"formula": "Ni3Pt", "space_group": "Pm-3m", "share_of_atoms": 0.8, "formation_energy_eV_per_atom": -0.09, "structure_is_from": "the Materials Project"}, {"formula": "NiPt", "space_group": "P4/mmm", "share_of_atoms": 0.2, "formation_energy_eV_per_atom": -0.132, "structure_is_from": "the Materials Project"}], "energy_above_that_mixture_meV_per_atom": 5}, "measured": ["Measured on Pt0.3Ni0.7 (alloy, Fm-3m): formation enthalpy -7.811 kJ/mol (298 K, solid solution, from solid Pt and Ni).", "Measured on Pt0.3Ni0.7 (alloy, Fm-3m): formation enthalpy -0.08096 eV/atom (298 K, solid solution, from solid Pt and Ni)."], "notes_on_the_results": {"notes": ["The relaxed crystal is itself among the listed phases, one from Alexandria."]}, "run_times": {"relaxation_and_ground_state": ["The learned potential PET-OMat, first guess at the structure, which DFT may not use (10 atoms): 10 s on 4 vCPUs (Intel Xeon).", "r²SCAN single point, 2 runs (10 atoms): 18 s (405 k-points, light settings) and 20 s (80 k-points, spin-polarised) on 4 vCPUs (AMD EPYC).", "r²SCAN single point, 19 runs (spin-polarised): from 11 s (10 atoms, 432 k-points, light settings) to 78 s (20 atoms, 378 k-points) on 16 vCPUs (AMD EPYC), summing to 8.5 min.", "r²SCAN relaxation, 4 runs (spin-polarised, 5 steps): from 24 s (10 atoms, 336 k-points) to 65 s (20 atoms, 168 k-points) on 16 vCPUs (AMD EPYC), summing to 2.7 min.", "r²SCAN single point, 24 runs (spin-polarised, light settings): from 29 s (10 atoms, 405 k-points) to 11 min (20 atoms, 216 k-points) on 16 vCPUs (AMD EPYC), summing to 68 min.", "r²SCAN single point, 9 runs (20 atoms, 196 k-points, spin-polarised, light settings): 2.6 to 5.0 min each on 32 vCPUs (AMD EPYC), summing to 36 min.", "r²SCAN single point, with its SCF unconverged, 9 runs (20 atoms, 196 k-points, spin-polarised, light settings): 3.0 to 4.4 min each on 16 vCPUs (AMD EPYC), summing to 36 min.", "r²SCAN single point with band energies, 2 runs (10 atoms, 768 k-points, bands at 244 k-points, spin-polarised): 36 to 42 s each on 16 vCPUs (AMD EPYC).", "r²SCAN single point with density of states (10 atoms, 196 k-points, 1,568-point k-mesh for the density of states, spin-polarised): 20 s on 16 vCPUs (AMD EPYC).", "r²SCAN+SOC single point with density of states (10 atoms, 196 k-points, 1,568-point k-mesh for the density of states): 5.1 min on 16 vCPUs (AMD EPYC).", "Together these used 52 vCPU-hours."]}}